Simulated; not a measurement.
{"formula": "NaAc5S8", "space_group": "I-4", "property": "orbital make-up of the electronic states", "method": {"name": "r²SCAN+rVV10, with Löwdin's projections of the states", "program": "our DFT code", "known_error": "In our tests on 61 crystals, our DFT code and VASP agreed within 0.05 eV on a centre and 1 point on a share nine times in ten, but another choice of orbitals often changes a share by 10 to 60% of itself, and typically moves a centre by 0.1 eV, or by 0.3 for an early metal's d and 0.7 for a metal's p."}, "notes": ["Our DFT code projects the states on free atoms' orbitals, made orthogonal by Löwdin's method, and our own script averages over energy, so counts and shares are approximate.", "A shell's centre is the mean energy of the middle 80% of its filled states, over all its element's atoms, and its marks are the means around their 10% and 90% points. Its count includes its share of the bonds, so a formally empty shell has one too.", "Energies are from the valence-band top, and states are counted down to −12 eV, or −17 for Ac 6d and S 3p. A shell may have gaps between its marks, so its centre is a mean and needn't be a level. Weight in a distant band can pull a mark far out, and the centre too.", "The shares of the highest filled and the lowest empty state are means over any states that are degenerate with them. Those within 0.3 eV can differ, since a flatter band nearby can outweigh that state.", "The rest of the states lies in shells that aren't named, such as most elements' outer s, or in no orbital, as between the atoms. Most metals' empty p shells aren't projected on, so their neighbours' counts and shares take in part of that weight.", "The d shell of Ac is wide enough to take in part of the neighbours' states, so its weight in the filled states can be too high.", "The f shell of Ac is empty in the free atom, so its count is mixed in from other states, and its weight in the filled states depends much on the projection.", "r²SCAN puts the empty f levels of Ac too low, so their share of the lowest empty states can be too high.", "The values leave out spin–orbit coupling.", "The remaining notes are on the crystal's structure and ground state.", "The gap in r²SCAN+rVV10 is typically 20 to 30% too narrow, by our tests."], "structure": {"cell": {"a": 8.986, "c": 9.005}, "sites": [["Na", "2a", 0, 0, 0], ["Ac", "2c", 0, 0.5, 0.25], ["Ac", "8g", 0.1313, 0.2514, 0.6299], ["S", "8g", 0.0734, 0.3251, 0.9532], ["S", "8g", 0.0766, 0.1787, 0.3099]], "relaxed_in": "r²SCAN+rVV10", "starting_structure": "a calculated one from the Alexandria database"}, "values": {"filled_shells": {"Ac 6d": {"electrons_per_atom": 1.8, "centre_eV": null, "lower_mark_eV": null, "upper_mark_eV": -0.8}, "Ac 5f": {"electrons_per_atom": 0.5, "centre_eV": -2.53, "lower_mark_eV": -10.8, "upper_mark_eV": -0.4}, "S 3p": {"electrons_per_atom": 4.6, "centre_eV": -1.55, "lower_mark_eV": -2.9, "upper_mark_eV": -0.4}}, "shares_within_0.3_eV_of_the_valence_band_top_percent": {"S 3p": 85, "Ac 6d": 6, "Ac 5f": 6, "the rest": 3}, "shares_within_0.3_eV_of_the_conduction_band_bottom_percent": {"Ac 6d": 74, "Ac 5f": 12, "S 3p": 9, "the rest": 6}, "shares_of_the_highest_filled_state_percent": {"S 3p": 87, "Ac 5f": 6, "Ac 6d": 3, "the rest": 3}, "shares_of_the_lowest_empty_state_percent": {"Ac 6d": 77, "Ac 5f": 11, "S 3p": 7, "the rest": 5}}, "ground_state": {"method": "r²SCAN+rVV10", "program": "our DFT code", "energy_above_hull_meV_per_atom": 0, "magnetic_order": "none"}, "notes_on_the_results": {"notes": ["Part of Ac 6d lies far down, among the s bands, which pull its lower mark down to −11.8 eV, and can pull its centre too, which comes out at −3.55 eV, so neither is given as a value."]}, "run_times": {"this_property": ["Our DFT code, r²SCAN+rVV10 single point with density of states (14 atoms, 4×4×4 k-mesh, 9×9×9 k-mesh for the density of states): 54 s on 16 vCPUs (AMD EPYC)."]}}